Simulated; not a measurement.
{"formula": "YbFe2O4", "space_group": "R-3m", "property": "the elastic constants, and the bulk, shear and Young's moduli, in a hybrid", "method": {"name": "small strains in a hybrid, starting from the crystal as relaxed in r²SCAN0", "program": "dft", "run_in": "r²SCAN0", "as_run": ["There are no reliable elastic constants in r²SCAN0. A cell's moments in r²SCAN differ between the two k-meshes, so it can't correct for the coarse k-mesh."], "in_general": "The crystal is strained slightly along each independent direction, in the hybrid that relaxed it and its own magnetic order. Each cell's atoms are relaxed on a coarse k-mesh, and r²SCAN's change of stress on a fine one corrects for that, except in a magnetic or correlated insulator, or where a strain nearly closes r²SCAN's gap. The moduli are Hill's means at 0 K. The DFT code relaxes the crystal and each strained cell's atoms, and gives the stresses. Our own scripts combine them and fit the constants."}, "caution": "Some of these results are doubtful; see the notes after them.", "structure": {"cell": {"a": 3.452, "c": 24.718}, "sites": [["Yb", "3a", 0, 0, 0], ["Fe", "6c", 0, 0, 0.2134], ["O", "6c", 0, 0, 0.1282], ["O", "6c", 0, 0, 0.2922]], "relaxed_in": "r²SCAN0", "starting_structure": "a measured one from the Crystallography Open Database"}, "values": {"bulk_modulus_in_GPa": null, "shear_modulus_in_GPa": null, "Young's_modulus_in_GPa": null}, "notes_on_the_results": {"notes": ["There are no reliable elastic constants in r²SCAN0. A cell's moments in r²SCAN differ between the two k-meshes, so it can't correct for the coarse k-mesh.", "A linear fit to the stresses all the same gives, in GPa, C₁₁ = 270, C₁₂ = 132, C₁₃ = 133, C₃₃ = 238, C₄₄ = 85.5, C₁₄ = −6.8 (atoms relaxed under strains of about 2%, x along a and y in the plane of a and b, averaged over magnetic domains). Hill's mean of those gives a bulk modulus of 175 GPa and a shear modulus of 72.3 GPa. These numbers may be far off, and don't count as results."]}, "run_times": {"this_calculation": ["r²SCAN relaxation in a fixed cell for the elastic constants, with its SCF unconverged (7 atoms, 2,888 k-points, spin-polarised): 6.6 min on 16 vCPUs (AMD EPYC).", "r²SCAN relaxation in a fixed cell for the elastic constants, 9 runs (7 atoms, 2,888 k-points, spin-polarised): from 6.2 min (6 steps) to 48 min (10 steps) on 16 vCPUs, summing to 2.7 h.", "r²SCAN0 relaxation in a fixed cell for the elastic constants, with its SCF unconverged (7 atoms, 147 k-points, spin-polarised): 70 s on 16 vCPUs (AMD EPYC).", "r²SCAN0 relaxation in a fixed cell for the elastic constants, 9 runs (7 atoms, 147 k-points, spin-polarised): from 5.8 min to 32 min (both of those: 5 steps) on 16 vCPUs, summing to 2.6 h.", "r²SCAN single point for the elastic constants, 17 runs (7 atoms, spin-polarised): from 35 s (147 k-points) to 9.2 min (192 k-points) on 4 vCPUs, summing to 45 min.", "r²SCAN single point for the elastic constants, 9 runs (7 atoms, 2,888 k-points, spin-polarised): 2.1 to 17 min each on 16 vCPUs, summing to 67 min.", "r²SCAN0 single point for the elastic constants, 8 runs (7 atoms, 192 k-points, spin-polarised): 2.6 to 22 min each on 16 vCPUs, summing to 83 min.", "r²SCAN0 single point for the elastic constants, with its SCF unconverged, 2 runs (7 atoms, 192 k-points, spin-polarised): 93 s to 1.7 min each on 16 vCPUs.", "Together these used 131 vCPU-hours."]}}